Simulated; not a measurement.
{"formula": "Y2CrSbO7", "space_group": "Imma", "property": "infrared spectrum", "method": {"name": "r²SCAN+U (U = 1 eV on Cr), from the harmonic vibrations at Γ and the Born charges, with those charges from Berry phases, and with the electronic permittivity in HSE06", "program": "dft", "known_error": "In our tests of r²SCAN on 200 measured infrared and Raman lines of 41 crystals, half of the frequencies were within 1.6% and nine in ten within 7%, soft ones worst, but no intensity was compared with a measurement; none of those tests was on a magnet."}, "notes": ["In our tests HSE06's electronic permittivity was 5% below the measured one in MnO, and 7 to 25% below PBEsol+U's in four oxides.", "By symmetry, the optical modes are 6Ag + 3B1g + 6B2g + 6B3g, seen in Raman spectra alone; 13B1u + 11B2u + 11B3u, seen in infrared spectra alone; and 7Au, seen in neither.", "Only a few kinds of bond are examined in naming a mode's motion, so it may also stretch others.", "The lines are at their harmonic, transverse frequencies. Stability away from Γ wasn't calculated. Intensities are areas, averaged over directions and for a mole of the formula as it's written. A relative one has the largest as 100, and is null where symmetry forbids the line. Brackets give the direction of the field that is absorbed. Only the main shares of the kinetic energy are given.", "The values leave out spin–orbit coupling.", "The remaining notes are on the crystal's structure and ground state.", "In our tests on oxides, the gap in r²SCAN with a U missed measured ones by 0.5 eV on average, and was about as often too wide as too narrow.", "r²SCAN+U can choose the wrong magnetic order, or give one to a crystal that really has none."], "caution": "Some of these results are doubtful; see the notes after them.", "structure": {"cell": {"a": 7.186, "b": 7.253, "c": 10.154}, "sites": [["Y", "4a", 0, 0, 0], ["Y", "4c", 0.25, 0.25, 0.25], ["Cr", "4d", 0.25, 0.25, 0.75], ["Sb", "4b", 0, 0, 0.5], ["O", "4e", 0, 0.25, 0.1277], ["O", "4e", 0, 0.25, 0.4197], ["O", "4e", 0, 0.25, 0.8387], ["O", "16j", 0.2039, 0.0387, 0.6261]], "relaxed_in": "r²SCAN+U (U = 1 eV on Cr)", "starting_structure": "a calculated one from the Materials Project"}, "values": {"infrared_active_lines": 35, "strongest_line_cm-1": 413, "its_intensity_km_per_mol": 1672, "total_intensity_km_per_mol": 9066, "highest_polar_longitudinal_frequency_cm-1": 784, "lines": [{"frequency_cm-1": 48, "symmetry": "B2u (∥ b)", "relative_intensity": 0, "raman_active": false, "kinetic_energy": "Y 98%"}, {"frequency_cm-1": 82, "symmetry": "Au", "relative_intensity": null, "raman_active": false, "kinetic_energy": "Y 99%"}, {"frequency_cm-1": 103, "symmetry": "B3u (∥ a)", "relative_intensity": 0, "raman_active": false, "kinetic_energy": "Y 98%"}, {"frequency_cm-1": 114, "symmetry": "B2u (∥ b)", "relative_intensity": 10, "raman_active": false, "kinetic_energy": "Y 49%, Sb 39%"}, {"frequency_cm-1": 116, "symmetry": "B1u (∥ c)", "relative_intensity": 5, "raman_active": false, "kinetic_energy": "Y 70%, Sb 19%"}, {"frequency_cm-1": 129, "symmetry": "Au", "relative_intensity": null, "raman_active": false, "kinetic_energy": "Y 69%, Sb 24%"}, {"frequency_cm-1": 148, "symmetry": "B1u (∥ c)", "relative_intensity": 9, "raman_active": false, "kinetic_energy": "Y 60%"}, {"frequency_cm-1": 152, "symmetry": "B3u (∥ a)", "relative_intensity": 13, "raman_active": false, "kinetic_energy": "Y 53%, O 18%, Cr 18%"}, {"frequency_cm-1": 182, "symmetry": "B1u (∥ c)", "relative_intensity": 4, "raman_active": false, "kinetic_energy": "Y 83%"}, {"frequency_cm-1": 182, "symmetry": "B2u (∥ b)", "relative_intensity": 2, "raman_active": false, "kinetic_energy": "Sb 43%, Y 43%"}, {"frequency_cm-1": 183, "symmetry": "B3u (∥ a)", "relative_intensity": 9, "raman_active": false, "kinetic_energy": "Y 81%"}, {"frequency_cm-1": 202, "symmetry": "B2u (∥ b)", "relative_intensity": 1, "raman_active": false, "kinetic_energy": "Y 47%, Sb 26%"}, {"frequency_cm-1": 207, "symmetry": "Au", "relative_intensity": null, "raman_active": false, "kinetic_energy": "Sb 51%, Y 20%, O 18%"}, {"frequency_cm-1": 227, "symmetry": "B3u (∥ a)", "relative_intensity": 0, "raman_active": false, "kinetic_energy": "Cr 58%, Sb 18%, O 17%"}, {"frequency_cm-1": 228, "symmetry": "B1u (∥ c)", "relative_intensity": 2, "raman_active": false, "kinetic_energy": "O 45%, Sb 24%, Y 20%"}, {"frequency_cm-1": 232, "symmetry": "Au", "relative_intensity": null, "raman_active": false, "kinetic_energy": "O 50%, Cr 42%"}, {"frequency_cm-1": 234, "symmetry": "B2u (∥ b)", "relative_intensity": 23, "raman_active": false, "kinetic_energy": "O 44%, Sb 34%, Cr 16%"}, {"frequency_cm-1": 239, "symmetry": "B2g", "relative_intensity": null, "raman_active": true, "kinetic_energy": "O 100%"}, {"frequency_cm-1": 252, "symmetry": "B1g", "relative_intensity": null, "raman_active": true, "kinetic_energy": "O 100%"}, {"frequency_cm-1": 262, "symmetry": "B1u (∥ c)", "relative_intensity": 17, "raman_active": false, "kinetic_energy": "O 37%, Sb 36%, Cr 21%"}, {"frequency_cm-1": 276, "symmetry": "B3g", "relative_intensity": null, "raman_active": true, "kinetic_energy": "O 100%"}, {"frequency_cm-1": 279, "symmetry": "B3u (∥ a)", "relative_intensity": 9, "raman_active": false, "kinetic_energy": "O 64%, Cr 36%"}, {"frequency_cm-1": 289, "symmetry": "B1u (∥ c)", "relative_intensity": 0, "raman_active": false, "kinetic_energy": "O 50%, Cr 22%, Y 16%"}, {"frequency_cm-1": 292, "symmetry": "B2g", "relative_intensity": null, "raman_active": true, "kinetic_energy": "O 100%"}, {"frequency_cm-1": 304, "symmetry": "B3u (∥ a)", "relative_intensity": 3, "raman_active": false, "kinetic_energy": "O 55%, Cr 34%"}, {"frequency_cm-1": 322, "symmetry": "Ag", "relative_intensity": null, "raman_active": true, "kinetic_energy": "O 100%"}, {"frequency_cm-1": 332, "symmetry": "B2u (∥ b)", "relative_intensity": 0, "raman_active": false, "kinetic_energy": "O 89%"}, {"frequency_cm-1": 334, "symmetry": "B3u (∥ a)", "relative_intensity": 0, "raman_active": false, "kinetic_energy": "O 87%"}, {"frequency_cm-1": 337, "symmetry": "Au", "relative_intensity": null, "raman_active": false, "kinetic_energy": "O 87%"}, {"frequency_cm-1": 345, "symmetry": "B1u (∥ c)", "relative_intensity": 5, "raman_active": false, "kinetic_energy": "Y 65%, O 33%"}, {"frequency_cm-1": 346, "symmetry": "B3g", "relative_intensity": null, "raman_active": true, "kinetic_energy": "O 100%"}, {"frequency_cm-1": 361, "symmetry": "B2u (∥ b)", "relative_intensity": 12, "raman_active": false, "kinetic_energy": "O 89%"}, {"frequency_cm-1": 362, "symmetry": "Ag", "relative_intensity": null, "raman_active": true, "kinetic_energy": "O 100%"}, {"frequency_cm-1": 366, "symmetry": "B1u (∥ c)", "relative_intensity": 0, "raman_active": false, "kinetic_energy": "Cr 52%, O 21%, Y 16%"}, {"frequency_cm-1": 367, "symmetry": "B1g", "relative_intensity": null, "raman_active": true, "kinetic_energy": "O 100%"}, {"frequency_cm-1": 393, "symmetry": "B2u (∥ b)", "relative_intensity": 76, "raman_active": false, "kinetic_energy": "O 67%, Cr 19%"}, {"frequency_cm-1": 407, "symmetry": "B1u (∥ c)", "relative_intensity": 83, "raman_active": false, "kinetic_energy": "O 57%, Cr 20%"}, {"frequency_cm-1": 413, "symmetry": "B3u (∥ a)", "relative_intensity": 100, "raman_active": false, "kinetic_energy": "O 60%, Sb 15%"}, {"frequency_cm-1": 426, "symmetry": "B3g", "relative_intensity": null, "raman_active": true, "kinetic_energy": "O 100%"}, {"frequency_cm-1": 439, "symmetry": "Ag", "relative_intensity": null, "raman_active": true, "kinetic_energy": "O 100%"}, {"frequency_cm-1": 444, "symmetry": "B2g", "relative_intensity": null, "raman_active": true, "kinetic_energy": "O 100%"}, {"frequency_cm-1": 447, "symmetry": "B2u (∥ b)", "relative_intensity": 31, "raman_active": false, "kinetic_energy": "O 65%, Cr 29%", "motion": "stretches Cr–O"}, {"frequency_cm-1": 456, "symmetry": "B1u (∥ c)", "relative_intensity": 9, "raman_active": false, "kinetic_energy": "O 77%, Cr 19%"}, {"frequency_cm-1": 467, "symmetry": "B3u (∥ a)", "relative_intensity": 8, "raman_active": false, "kinetic_energy": "O 84%"}, {"frequency_cm-1": 468, "symmetry": "B1u (∥ c)", "relative_intensity": 2, "raman_active": false, "kinetic_energy": "O 62%, Cr 19%, Sb 15%"}, {"frequency_cm-1": 468, "symmetry": "Au", "relative_intensity": null, "raman_active": false, "kinetic_energy": "O 46%, Cr 35%, Sb 16%", "motion": "stretches Cr–O"}, {"frequency_cm-1": 483, "symmetry": "B1u (∥ c)", "relative_intensity": 1, "raman_active": false, "kinetic_energy": "O 76%, Sb 18%"}, {"frequency_cm-1": 509, "symmetry": "Ag", "relative_intensity": null, "raman_active": true, "kinetic_energy": "O 100%"}, {"frequency_cm-1": 522, "symmetry": "B3u (∥ a)", "relative_intensity": 19, "raman_active": false, "kinetic_energy": "O 87%", "motion": "stretches Cr–O"}, {"frequency_cm-1": 536, "symmetry": "B3g", "relative_intensity": null, "raman_active": true, "kinetic_energy": "O 100%"}, {"frequency_cm-1": 539, "symmetry": "B2g", "relative_intensity": null, "raman_active": true, "kinetic_energy": "O 100%", "motion": "stretches Cr–O"}, {"frequency_cm-1": 560, "symmetry": "Ag", "relative_intensity": null, "raman_active": true, "kinetic_energy": "O 100%"}, {"frequency_cm-1": 579, "symmetry": "B2g", "relative_intensity": null, "raman_active": true, "kinetic_energy": "O 100%"}, {"frequency_cm-1": 612, "symmetry": "B1g", "relative_intensity": null, "raman_active": true, "kinetic_energy": "O 100%", "motion": "stretches Sb–O and Cr–O"}, {"frequency_cm-1": 635, "symmetry": "B3g", "relative_intensity": null, "raman_active": true, "kinetic_energy": "O 100%", "motion": "stretches Sb–O"}, {"frequency_cm-1": 640, "symmetry": "B1u (∥ c)", "relative_intensity": 39, "raman_active": false, "kinetic_energy": "O 92%", "motion": "stretches Sb–O"}, {"frequency_cm-1": 647, "symmetry": "B2u (∥ b)", "relative_intensity": 22, "raman_active": false, "kinetic_energy": "O 92%", "motion": "stretches Sb–O"}, {"frequency_cm-1": 682, "symmetry": "B3u (∥ a)", "relative_intensity": 19, "raman_active": false, "kinetic_energy": "O 93%", "motion": "stretches Sb–O and Cr–O"}, {"frequency_cm-1": 707, "symmetry": "Au", "relative_intensity": null, "raman_active": false, "kinetic_energy": "O 94%", "motion": "stretches Sb–O and Cr–O"}, {"frequency_cm-1": 721, "symmetry": "B2g", "relative_intensity": null, "raman_active": true, "kinetic_energy": "O 100%", "motion": "stretches Cr–O and Sb–O"}, {"frequency_cm-1": 756, "symmetry": "Ag", "relative_intensity": null, "raman_active": true, "kinetic_energy": "O 100%", "motion": "stretches Sb–O and Cr–O"}, {"frequency_cm-1": 759, "symmetry": "B2u (∥ b)", "relative_intensity": 7, "raman_active": false, "kinetic_energy": "O 95%", "motion": "stretches Sb–O"}, {"frequency_cm-1": 794, "symmetry": "B3g", "relative_intensity": null, "raman_active": true, "kinetic_energy": "O 100%", "motion": "stretches Sb–O"}]}, "ground_state": {"method": "r²SCAN+U", "program": "dft", "energy_above_hull_meV_per_atom": 0, "magnetic_order": "ferromagnetic", "kind_of_order_is_decided_in_this_method": false}, "notes_on_the_results": {"notes": ["The second strongest line, at 407 cm⁻¹, is 83% as strong as the strongest, so a small error could make them change places.", "The Born charges, as means over directions and each element's atoms, are 3.89 for Y, 3.25 for Cr, 4.89 for Sb and −2.27 for O. A line's dipole needn't follow from the mean Born charges, since their principal values run from 2.50 to 3.76 for Cr and from −3.10 to −1.75 for O.", "The remaining notes are on the crystal's structure and ground state.", "The magnetic order is undecided, since the lowest states are too close to rank with confidence.", "The gap depends on the order: in r²SCAN+U and on the same k-points, another state, with opposed spins and no net moment, has a gap that is 0.12 eV wider."]}, "run_times": {"this_property": ["r²SCAN+U finite-difference Γ-point phonons with their ground state (22 atoms, 4×4×4 k-mesh, spin-polarised): 4.0 min on 16 vCPUs (AMD EPYC).", "r²SCAN+U single point with Berry-phase polarisation, 7 runs (22 atoms, 4×4×4 k-mesh, spin-polarised): 30 to 46 s each on 4 vCPUs (AMD EPYC), summing to 4.6 min.", "r²SCAN+U single point with Berry-phase polarisation, 17 runs (22 atoms, 4×4×4 k-mesh, spin-polarised): 16 to 51 s each on 16 vCPUs, summing to 7.2 min.", "HSE06 single point (22 atoms, 16 k-points, spin-polarised): 34 s on 16 vCPUs (AMD EPYC).", "HSE06 DFPT permittivity and Born charges with their ground state (22 atoms, 16 k-points, further k-points of its own for the field's response, spin-polarised): 3.1 min on 32 vCPUs (AMD EPYC).", "Together these used 5.1 vCPU-hours."]}}